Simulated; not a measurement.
{"formula": "PbLa2Br2", "space_group": "R-3m", "property": "spin–orbit splittings at the band edges", "method": {"name": "r²SCAN with spin–orbit coupling", "program": "dft", "known_error": "In our tests on 11 semiconductors with no atom heavier than tellurium, r²SCAN's split-off energies were typically 5% under the measured ones (in Carrier and Wei, arXiv:cond-mat/0403409), while its gaps are usually too narrow, and its spin splittings have had only one test against measurement (Sakano et al., arXiv:1205.3005)."}, "notes": ["The bands, and so the gap, were made self-consistent with spin–orbit coupling, with no atom moved.", "The crystal has an inversion, which with time reversal keeps every level twofold, so no band's spins are split.", "Coordinates of k are in the reciprocal axes of the conventional cell.", "The remaining notes are on the crystal's structure and ground state.", "The ground state's two gaps alone don't show whether spin–orbit coupling has inverted the bands.", "Without spin–orbit coupling, the gap in r²SCAN+rVV10 of a compound of Pb, Bi or Po can be far wider than the real one, as it is in PbTe and Bi₂Te₃.", "With spin–orbit coupling a gap in r²SCAN+rVV10 is usually too narrow, unless the bands are inverted, so it needn't be nearer the real one than the gap without."], "caution": "Some of these results are doubtful; see the notes after them.", "structure": {"cell": {"a": 4.571, "c": 29.759}, "sites": [["Pb", "3a", 0, 0, 0], ["La", "6c", 0, 0, 0.3953], ["Br", "6c", 0, 0, 0.2157]], "relaxed_in": "r²SCAN+rVV10", "starting_structure": "a calculated one from the Alexandria database"}, "values": {"r²SCAN_gap_without_the_coupling_eV": 0.45, "r²SCAN_gap_with_the_coupling_eV": 0.18, "valence_top_at": "Γ", "conduction_bottom_at": "zone-boundary point k = (0, 0.5, 1)", "valence_spin_splitting_meV": 0, "valence_spin_splitting_coefficient_α_eV_Å": 0, "conduction_spin_splitting_meV": 0, "conduction_spin_splitting_coefficient_α_eV_Å": 0}, "ground_state": {"method": "r²SCAN+rVV10", "program": "dft", "energy_above_hull_meV_per_atom": 19, "magnetic_order": "none"}, "notes_on_the_results": {"notes": ["In so narrow a gap the coupling may have inverted the bands, which this calculation doesn't check.", "Without the coupling, the valence edge at Γ has three levels within 973 meV. With it, the second pair of levels there lies 439 meV lower than the first, and the third 1.54 eV lower. The closest fit to one threefold level has a split-off energy of 966 meV. That doesn't count as a value, since levels so far apart may be unrelated, and fit by chance.", "Without the coupling, the conduction edge isn't a threefold level that lies clear of the other bands, so it gets no split-off energy.", "The remaining notes are on the crystal's structure and ground state.", "Another structure of this formula, one from OQMD in space group P-3m1, lies 8 meV per atom below the crystal."]}, "run_times": {"this_property": ["r²SCAN single point, 2 runs (5 atoms): 5 s (50 k-points) and 13 s (256 k-points) on 4 vCPUs (Intel Xeon).", "r²SCAN single point with band energies, 2 runs (5 atoms, 196 k-points): 15 s (bands at 33 k-points) and 22 s (bands at 94 k-points) on 4 vCPUs (Intel Xeon).", "r²SCAN+SOC single point with band energies (5 atoms, 100 k-points, with a search for the band edges over many further k-points): 17 s on 16 vCPUs (Intel Xeon).", "Together these used 8.2 vCPU-minutes."]}}